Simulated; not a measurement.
{"material": "amorphous Ge₂₉Ga₂₈Te₂₆Se₁₇", "nominal_atomic_percent": {"Ga": 28.0, "Ge": 29.0, "Se": 17.0, "Te": 26.0}, "how_its_cells_were_made": "A learned potential (a NEP) cooled 6 melts of about 100 atoms (starting temperature 1200 K) at 0.7 K/ps, under 0.3 GPa, and another, PET-MAD, annealed them. VASP, in r²SCAN+rVV10 without spin, then relaxed each glass's atoms and volume at 0 K. The melts were cooled under a load, which was chosen to bring six trial glasses near their measured densities. So fast a quench leaves more disorder than a real glass has, and the composition may really crystallise or unmix.", "cell": "Number 6 of 6. One cell's values scatter about the glass's.", "atoms_in_the_cell": {"Ga": 28, "Ge": 29, "Se": 17, "Te": 26}, "structure": {"method": "A learned potential's quench, last relaxed in r²SCAN+rVV10 by our DFT code.", "cubic_cell_side_angstrom": 14.057, "positions_angstrom": {"Ga": [[2.69, 12.68, 10.47], [13.64, 2.56, 4.71], [12.18, 10.89, 2.13], [10.15, 7.74, 1.13], [1.8, 10.56, 0.89], [13.72, 2.31, 8.59], [13.51, 3.52, 12.83], [11.78, 12.92, 7.16], [7.27, 13.05, 12.84], [7.09, 2.54, 8.48], [5.58, 7.41, 12.16], [7.31, 4.77, 5.43], [1.58, 12.8, 4.71], [8.14, 5.19, 13.0], [13.71, 7.91, 10.9], [4.8, 1.18, 10.95], [6.78, 10.02, 9.69], [2.83, 0.13, 0.16], [3.49, 6.52, 4.45], [7.46, 1.39, 4.33], [13.76, 9.44, 6.0], [6.39, 6.66, 1.5], [3.29, 3.84, 8.62], [13.21, 1.07, 1.24], [0.51, 12.07, 9.53], [10.35, 9.33, 5.01], [9.63, 13.92, 0.51], [3.33, 9.65, 6.98]], "Ge": [[13.71, 8.08, 13.41], [10.9, 9.02, 8.54], [5.5, 10.47, 7.62], [6.32, 14.03, 2.58], [10.17, 2.73, 6.6], [13.94, 3.95, 10.44], [12.52, 3.37, 6.7], [12.37, 6.69, 0.9], [9.74, 0.35, 7.26], [8.18, 10.02, 5.9], [12.62, 5.81, 7.1], [1.94, 7.41, 10.2], [1.22, 5.69, 4.2], [11.72, 10.45, 6.67], [13.94, 5.13, 2.12], [6.37, 1.24, 12.79], [8.38, 2.68, 12.75], [0.45, 7.09, 6.22], [4.95, 12.24, 3.63], [1.73, 10.75, 3.28], [10.02, 1.44, 11.15], [6.31, 11.05, 11.86], [3.86, 11.03, 11.87], [6.5, 11.75, 5.6], [2.34, 7.57, 7.78], [3.43, 8.54, 11.89], [6.83, 9.13, 13.31], [9.21, 6.73, 11.27], [8.36, 6.47, 7.05]], "Se": [[8.25, 0.52, 9.23], [12.51, 3.13, 2.59], [9.72, 13.2, 12.25], [12.76, 1.24, 12.99], [7.71, 12.54, 1.23], [9.22, 2.15, 0.89], [10.03, 9.75, 2.59], [2.16, 4.97, 10.57], [6.43, 8.48, 6.29], [8.42, 13.5, 5.46], [5.35, 3.4, 9.96], [9.15, 3.19, 4.4], [13.71, 9.52, 3.5], [8.68, 5.84, 1.43], [1.2, 0.05, 1.89], [6.19, 9.03, 1.56], [3.7, 11.83, 0.14]], "Te": [[10.69, 6.64, 5.39], [12.25, 5.94, 9.81], [2.23, 8.03, 0.18], [2.11, 1.65, 8.02], [2.04, 3.26, 4.51], [1.36, 11.35, 7.02], [4.95, 1.58, 0.97], [2.27, 0.96, 11.79], [12.71, 13.98, 9.45], [3.68, 9.21, 4.3], [5.86, 2.56, 6.18], [8.96, 10.86, 8.49], [3.72, 0.07, 5.04], [6.84, 7.33, 9.89], [1.47, 4.26, 0.26], [13.33, 13.99, 5.16], [9.15, 4.19, 8.54], [5.48, 5.12, 3.42], [13.43, 10.77, 13.83], [11.42, 5.02, 13.23], [4.77, 13.43, 9.03], [9.49, 8.95, 12.89], [5.39, 5.26, 13.52], [12.67, 10.25, 10.28], [4.17, 5.86, 7.09], [11.4, 13.43, 2.36]]}}, "density": {"method": "The volume that VASP's r²SCAN+rVV10 gave after the learned potential's quench.", "known_error": "It was about 4% under the measured density in 32 chalcogenide glasses and films.", "g_per_cm3": 5.21}, "thermal_conductivity": {"method": "Calculated by the harmonic theory of Allen and Feldman, in r²SCAN+rVV10 without spin, by our plane-wave PAW DFT code. That relaxed the cell's atoms again at its volume, to 0.003 eV/Å, and found its force constants by perturbation theory, at 420 eV and Γ. They were interpolated to 4×4×4 wavevectors, with the long-ranged forces of the Born charges. A mode's diffusivity sums its couplings to the others by the heat flux, and we gave that sum's delta function a Gaussian's standard deviation of 0.46 meV, which is four spacings of the lower half of the modes. The modes have Bose–Einstein statistics, and the structure is frozen at every temperature. Anharmonicity, the long free paths of sound waves, any electrons' heat and a film's interfaces are left out.", "known_error": "It usually reads low, and it failed its check on changes. For about 35 chalcogenide glasses and films at room temperature, it gave a median of about 0.75 of the measured value, and 0.6 to 1.15 for eight in ten. Most bulk selenides read about 0.7, as did Ge₂Sb₂Te₅, the best-measured film, while one laboratory's films and two Te-rich glasses mostly read high. It followed the changes among bulk Ge–Ga–Se glasses, but among like tellurides it did worse than assuming none. Other temperatures are unchecked, and many such glasses soften or crystallise below 600 K.", "at_300_k_w_per_m_k": 0.205, "along_x_y_and_z_at_300_k_w_per_m_k": [0.209, 0.205, 0.202], "by_temperature_w_per_m_k": {"100 K": 0.182, "150 K": 0.195, "200 K": 0.201, "250 K": 0.203, "300 K": 0.205, "400 K": 0.207, "500 K": 0.207, "600 K": 0.208}}, "dielectric_response": {"method": "Perturbation theory in r²SCAN+rVV10 by our DFT code, on one shifted k-point, with the ions' part from the harmonic modes at Γ. One soft mode can dominate that part in a cell.", "known_error": "These weren't checked against measurements, and defect levels in a quenched cell's gap can inflate them. In 99 chalcogenide cells the electronic constant was a median 6% above that of a method in VASP, and the static one 9%. In this cell, the program warned that the k-points may be too few for this response.", "electronic_dielectric_constant": 12.2, "static_dielectric_constant": 17.2, "mean_born_charges_e": {"Ga": 2.17, "Ge": 0.75, "Se": -2.17, "Te": -1.76}}, "run_times": ["r²SCAN+rVV10 relaxation, perturbation theory with a field and Allen–Feldman sums in our DFT code (100 atoms): 3,187 s on 16 vCPUs (AMD EPYC)."]}